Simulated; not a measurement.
{"formula": "BiInS2", "space_group": "C2/m", "property": "shifts of the vibrations at Γ with pressure", "method": {"name": "harmonic modes at Γ, from force constants by displacements in r²SCAN+rVV10, in cells with 2% less and more volume, with the shape and atoms relaxed", "program": "The DFT code, with our own scripts for the modes and their slopes", "known_error": "In our only test on a metal, Sb, the slope was nearly twice the measured one, while in 14 insulators without moments, half of 62 measured slopes, all under 10 cm⁻¹ per GPa, were met within 0.4."}, "notes": ["A Grüneisen parameter is −d ln ν/d ln V, and a slope is that times the frequency over the bulk modulus, both at zero pressure and 0 K.", "Under 50 cm⁻¹ neither a Grüneisen parameter nor a slope counts as a value, since a small error in the forces can change them much.", "In our tests, two codes' Grüneisen parameters differed by up to 0.15 for lines above 170 cm⁻¹, and mostly by up to 0.4 for those from 90 to 150, and none under 90 was compared. For a line near 90 cm⁻¹ that pressure softens fast, they were −5.9 and −4.4.", "In our tests on 20 non-magnetic metals in r²SCAN, 1.5 times the k-points along each axis changed the highest line's Grüneisen parameter by 3% or less in 18, and by 10 and 14% in the other two.", "The cell's angles change too, so the axes' changes needn't add up to the volume's.", "The k-points can move a metal's low modes far: in our tests a denser mesh raised one by half in one metal, and made a large imaginary one real in another.", "Wavevectors q are in the reciprocal axes of the conventional cell.", "The vibrations are calculated without spin–orbit coupling, which can shift them with such heavy atoms."], "caution": "Some of these results are doubtful; see the notes after them.", "values": {"highest_mode_slope_cm-1_per_GPa": 8.1, "highest_mode_gruneisen_parameter": 1.12, "least_gruneisen_parameter_of_modes_from_50_cm-1": null, "modes": [{"frequency_cm-1": 7, "symmetry": "Bu", "allowed_in": "infrared", "gruneisen_parameter": null, "slope_cm-1_per_GPa": null, "kinetic_energy_and_motion": "Bi 46%, In 33%, S 21%"}, {"frequency_cm-1": 24, "symmetry": "Au", "allowed_in": "infrared", "gruneisen_parameter": null, "slope_cm-1_per_GPa": null, "kinetic_energy_and_motion": "Bi 46%, In 39%, S 16%"}, {"frequency_cm-1": 68, "symmetry": "Bu", "allowed_in": "infrared", "gruneisen_parameter": 2.5, "slope_cm-1_per_GPa": 3.8, "kinetic_energy_and_motion": "In 74%, S 16%"}, {"frequency_cm-1": 76, "symmetry": "Au", "allowed_in": "infrared", "gruneisen_parameter": 0.6, "slope_cm-1_per_GPa": 1.0, "kinetic_energy_and_motion": "In 85%"}, {"frequency_cm-1": 79, "symmetry": "Ag", "allowed_in": "Raman", "gruneisen_parameter": 0.8, "slope_cm-1_per_GPa": 1.3, "kinetic_energy_and_motion": "Bi 98%"}, {"frequency_cm-1": 85, "symmetry": "Bu", "allowed_in": "infrared", "gruneisen_parameter": 3.3, "slope_cm-1_per_GPa": 6.1, "kinetic_energy_and_motion": "In 42%, Bi 31%, S 27%"}, {"frequency_cm-1": 104, "symmetry": "Bg", "allowed_in": "Raman", "gruneisen_parameter": 0.0, "slope_cm-1_per_GPa": 0.1, "kinetic_energy_and_motion": "Bi 98%"}, {"frequency_cm-1": 123, "symmetry": "Ag", "allowed_in": "Raman", "gruneisen_parameter": null, "slope_cm-1_per_GPa": null, "kinetic_energy_and_motion": "Bi 98%"}, {"frequency_cm-1": 159, "symmetry": "Bg", "allowed_in": "Raman", "gruneisen_parameter": 1.0, "slope_cm-1_per_GPa": 3.5, "kinetic_energy_and_motion": "S 100%; stretches In–S"}, {"frequency_cm-1": 163, "symmetry": "Bu", "allowed_in": "infrared", "gruneisen_parameter": 0.7, "slope_cm-1_per_GPa": 2.3, "kinetic_energy_and_motion": "In 92%"}, {"frequency_cm-1": 181, "symmetry": "Ag", "allowed_in": "Raman", "gruneisen_parameter": 0.89, "slope_cm-1_per_GPa": 3.5, "kinetic_energy_and_motion": "S 99%; stretches In–S"}, {"frequency_cm-1": 183, "symmetry": "Au", "allowed_in": "infrared", "gruneisen_parameter": 1.44, "slope_cm-1_per_GPa": 5.8, "kinetic_energy_and_motion": "S 69%, In 31%; stretches In–S"}, {"frequency_cm-1": 186, "symmetry": "Bu", "allowed_in": "infrared", "gruneisen_parameter": 0.66, "slope_cm-1_per_GPa": 2.7, "kinetic_energy_and_motion": "S 54%, In 45%; stretches In–S"}, {"frequency_cm-1": 188, "symmetry": "Bg", "allowed_in": "Raman", "gruneisen_parameter": 1.58, "slope_cm-1_per_GPa": 6.5, "kinetic_energy_and_motion": "S 99%; stretches In–S"}, {"frequency_cm-1": 218, "symmetry": "Ag", "allowed_in": "Raman", "gruneisen_parameter": 1.37, "slope_cm-1_per_GPa": 6.5, "kinetic_energy_and_motion": "S 98%; stretches In–S and Bi–S"}, {"frequency_cm-1": 224, "symmetry": "Au", "allowed_in": "infrared", "gruneisen_parameter": 1.44, "slope_cm-1_per_GPa": 7.1, "kinetic_energy_and_motion": "S 84%, In 16%; stretches In–S"}, {"frequency_cm-1": 241, "symmetry": "Bu", "allowed_in": "infrared", "gruneisen_parameter": 1.61, "slope_cm-1_per_GPa": 8.5, "kinetic_energy_and_motion": "S 68%, In 32%; stretches In–S"}, {"frequency_cm-1": 272, "symmetry": "Bu", "allowed_in": "infrared", "gruneisen_parameter": 1.3, "slope_cm-1_per_GPa": 7.8, "kinetic_energy_and_motion": "S 85%; stretches In–S"}, {"frequency_cm-1": 280, "symmetry": "Ag", "allowed_in": "Raman", "gruneisen_parameter": 0.89, "slope_cm-1_per_GPa": 5.5, "kinetic_energy_and_motion": "S 100%; stretches In–S"}, {"frequency_cm-1": 318, "symmetry": "Bu", "allowed_in": "infrared", "gruneisen_parameter": 0.87, "slope_cm-1_per_GPa": 6.1, "kinetic_energy_and_motion": "S 91%; stretches In–S"}, {"frequency_cm-1": 326, "symmetry": "Ag", "allowed_in": "Raman", "gruneisen_parameter": 1.12, "slope_cm-1_per_GPa": 8.1, "kinetic_energy_and_motion": "S 100%; stretches Bi–S and In–S"}], "bulk_modulus_GPa": 45, "percent_change_of_axes_for_1_percent_of_volume": {"a": 0.24, "b": 0.27, "c": 0.5}}, "structure": {"cell": {"a": 16.721, "b": 3.987, "c": 6.389, "beta": 91.21}, "sites": [["Bi", "4i", 0.2466, 0, 0.6823], ["In", "2a", 0, 0, 0], ["In", "2d", 0, 0.5, 0.5], ["S", "4i", 0.0852, 0, 0.6631], ["S", "4i", 0.4156, 0, 0.828]], "relaxed_in": "r²SCAN+rVV10", "starting_structure": "a calculated one from the Alexandria database"}, "ground_state": {"method": "r²SCAN+rVV10", "program": "dft", "energy_above_hull_meV_per_atom": 32, "magnetic_order": "none"}, "notes_on_the_results": {"notes": ["The line at 123 cm⁻¹ moves too unevenly on the two sides to have a single slope. Squeezing and stretching give Grüneisen parameters of −4.98 and −0.43. Any other figure for such a line is the mean of the two sides', and counts as no value.", "The line at 7 cm⁻¹ would turn imaginary within the range of volume, so its slope holds only close to the relaxed crystal.", "If it's really a metal, free electrons largely hide the infrared lines.", "The lowest frequency is too near zero to tell whether the crystal would distort, since for such a vibration a real one under 20 cm⁻¹ can't be told from an imaginary one.", "Its harmonic spectrum, by frozen waves, leaves it unsettled whether any mode is imaginary. The lowest came out at 9i cm⁻¹ at q = (0, 1/3, 1/2).", "The remaining notes are on the crystal's structure and ground state.", "Spin–orbit coupling takes the ground state's density of states at the Fermi level from 0.03 to 0.06 per eV per atom."]}, "run_times": {"this_property": ["r²SCAN+rVV10 relaxation in a fixed cell, 9 runs (8 atoms, 450 k-points): from 18 s (3 steps) to 29 s (4 steps) on 16 vCPUs (AMD EPYC), summing to 3.5 min.", "r²SCAN+rVV10 finite-difference Γ-point phonons with their ground state, 3 runs (8 atoms, 450 k-points): 6.2 to 7.1 min each on 16 vCPUs (AMD EPYC), summing to 20 min.", "Together these used 6.2 vCPU-hours."]}}